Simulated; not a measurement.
{"formula": "Bi6TeO12", "space_group": "R-3", "property": "point defect", "of": {"defect": "O vacancy", "site": ["O", "18f", 0.039, 0.2019, 0.3902]}, "method": {"name": "DD-RSH-CAM supercell at one k-point, with the atoms held where r²SCAN+rVV10 left them after a search in PBEsol, and corrected for its size", "program": "VASP 6.6.1, with our DFT code for the band gap and the permittivities, and pydefect 0.10.1 for the correction", "known_error": "Seven anion vacancies' levels were 0.2 eV from measured ones on average."}, "notes": ["In our tests on nine oxides of Zn, Cd or main-group metals, DD-RSH-CAM's gap was always wider than the measured one, by 0.7 eV on average. So this gap may be too wide, and levels may lie nearer one edge or both than is given.", "The remaining notes are on the crystal's structure and ground state.", "Without spin–orbit coupling, a wide gap in r²SCAN+rVV10 of an oxide of Bi is typically within about 10% of the measured edge of absorption.", "With spin–orbit coupling a gap in r²SCAN+rVV10 is usually too narrow, so it needn't be nearer the real one than the gap without."], "caution": "Some of these results are doubtful; see the notes after them.", "values": {"host_band_gap_eV": 4.14, "stable_charges": [2, 0], "further_charges_may_be_stable": true, "transition_levels": [{"charges": "+2/0", "above_valence_band_eV": 2.42, "below_conduction_band_eV": 1.72}]}, "structure": {"cell": {"a": 10.41, "c": 9.317}, "sites": [["Bi", "18f", 0.0465, 0.2393, 0.6558], ["Te", "3a", 0, 0, 0], ["O", "18f", 0.0428, 0.172, 0.8845], ["O", "18f", 0.039, 0.2019, 0.3902]], "relaxed_in": "r²SCAN+rVV10", "starting_structure": "a calculated one from the Open Quantum Materials Database"}, "ground_state": {"method": "r²SCAN+rVV10", "program": "our DFT code", "energy_above_hull_meV_per_atom": 17, "magnetic_order": "none"}, "notes_on_the_results": {"notes": ["Charges from +2 to 0 were calculated, in a supercell of 76 atoms whose images lie 10.4 Å apart. There, at one mean-value k-point, away from Γ, VASP relaxed eight defect structures with PBEsol, and then, with r²SCAN+rVV10, the best at each charge that the defect held. A relaxation stops, often at its first step in the second functional, once it is predicted to gain under 4 meV more in the first or 8 meV in the second, and that gain is counted. One that runs out of steps may have up to 50 meV left. The size correction (after Kumagai and Oba) uses a static permittivity of 21 to 40 by axis. Of two sites it is on the one that is lowest at a charge of +2, by 0.40 eV in PBEsol. Its other charges were started only there, and on another site its levels may differ.", "VASP then ran DD-RSH-CAM on three of the defect's structures and on the perfect cell, with the atoms held. Those are the states that were stable in r²SCAN or might become so, and the hybrid hasn't tested any other charge. The valence-band top is the perfect cell's highest level, moved by r²SCAN's step from its k-point to the true top, and the gap of 4.1 eV is DD-RSH-CAM's by our DFT code. These values leave out spin–orbit coupling, which narrows the ground state's gap by 0.23 eV. DD-RSH-CAM's share of exact exchange falls from 100% at short range to 18% at long range, which is the inverse of the crystal's electronic permittivity, and is half way between at 0.4 Å.", "As the Fermi level rises through the gap, the defect's charge goes from +2 to 0. (+2/0) lies 2.42 eV above the valence-band top and 1.72 eV below the conduction-band bottom. It takes more than one electron at once (negative U), and there the charge +1 lies 0.47 eV higher. No negative state was found to be stable in the gap.", "Counting from the valence-band top, the study from r²SCAN+rVV10's energies, in HSE06's gap of 3.5 eV, has (+2/0) at 2.06 eV. That puts (+2/0) 1.47 eV below HSE06's conduction-band bottom.", "At a charge of +2, its 3 nearest Bi (at first 2.17 to 2.50 Å away) move by 0.1 to 0.4 Å outwards. At a charge of 0, its 3 nearest Bi (at first 2.17 to 2.50 Å away) move by up to 0.1 Å outwards and 0.3 Å inwards.", "At a charge of +2, DD-RSH-CAM leaves a force of 0.8 eV/Å, net of any in the perfect cell, on an atom, so that state might gain up to some tenths of an eV by relaxing.", "No run was made at a negative charge, since the search stops where PBEsol shows no level of the defect's own for more electrons, so such a state isn't ruled out."]}, "run_times": {"this_property": ["Our DFT code, r²SCAN DFPT permittivity and Born charges with their ground state (19 atoms, 54 k-points, further k-points of its own for the field's response): 12 s on 16 vCPUs (AMD EPYC).", "Our DFT code, RPA@r²SCAN dielectric matrix at one q-point with its ground state (19 atoms, 4 k-points, 1,216 empty bands, 150 eV screening cutoff): 25 s on 16 vCPUs (AMD EPYC).", "Our DFT code, DD-RSH-CAM single point (19 atoms, 54 k-points): 69 s on 16 vCPUs (AMD EPYC).", "Our DFT code, DD-RSH-CAM's screened stand-in single point with band energies (19 atoms, 54 k-points, bands at 3 k-points): 2.2 min on 16 vCPUs (AMD EPYC).", "Our DFT code, r²SCAN single point (19 atoms, 54 k-points): 9 s on 4 vCPUs (AMD EPYC).", "Our DFT code, r²SCAN single point (19 atoms, 144 k-points): 9 s on 16 vCPUs (AMD EPYC).", "Our DFT code, r²SCAN single point with band energies, 3 runs (19 atoms, 54 k-points): from 9 s (bands at 48 k-points) to 12 s (bands at 68 k-points) on 16 vCPUs (AMD EPYC), summing to 30 s.", "Our DFT code, r²SCAN single point with band energies (19 atoms, 80 k-points, bands at 4 k-points): 12 s on 4 vCPUs (AMD EPYC).", "Our DFT code, HSE06 single point with band energies (19 atoms, 54 k-points, bands at 3 k-points): 1.8 min on 16 vCPUs (AMD EPYC).", "Our DFT code, r²SCAN DFPT Γ-point phonons, permittivity and Born charges with their ground state (19 atoms, 54 k-points, further k-points of its own for the field's response): 49 s on 16 vCPUs (AMD EPYC).", "pydefect, finite-size charge corrections, 9 runs: 2 to 4 s each on 4 vCPUs (AMD EPYC), summing to 23 s.", "Its runs, timed or not, include those on the perfect crystal, and the semilocal search for the defect's structures."]}}